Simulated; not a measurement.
{"step": "SiBrI3* → SiBrI2* + I*", "face": "Mo₃Si(110)", "about": "Part of a network of reactions for the thermal atomic layer deposition of Mo3Si on itself. The slab was cut from the crystal at rev-vdW-DF2's lattice (a = 4.891 Å), and is 6.7 Å thick, with its lowest 44% of atoms held and Si outermost. In rev-vdW-DF2 it had the lowest surface energy of 15 endings of 5 low-index faces that aren't polar, each in its smallest cell, at chemical potentials midway between those of the film's equilibria with its two neighbouring solids. In rev-vdW-DF2's tests of this slab with Cl, CO and an adatom, a finer k-mesh than the energies' moved an energy of adsorption by up to 0.008 eV (0.5%), a wider cell (where the site was the same) by 0.005 eV (0.3%), and more held layers by 0.05 eV (3.1%), where the percentages are of those energies' mean size.", "method": "Plane-wave PAW DFT in our DFT code. rev-vdW-DF2 made the structures and vibrations, from starts that learned potentials proposed, and r²SCAN+rVV10, optB88-vdW and RPBE are single points on those structures. optB88-vdW is close kin to rev-vdW-DF2, so their agreement shows little, and RPBE has no dispersion, so it binds large fragments too weakly. A star marks what is adsorbed. Each fragment is alone in its cell on a clean face, where a film that grows is crowded and rough. Energies are electronic, with no zero-point energy unless they say so. The slab is Mo48Si24, with its lowest 32 atoms held, in a cell of 1.35 nm² by 25 Å, with a dipole correction. Its k-mesh is 2×2 shifted for structures and 3×3 shifted for energies, which are extrapolated from a Gaussian smearing of 0.2 eV. Each energy had a search for lower electronic states. rev-vdW-DF2's also tested for a magnet, and the other methods have spin only where it found one. Wavenumbers are with the slab held still, so by the reduced mass the stretch of a bond to one of its atoms is too low, by up to about half where that atom is much the lighter. Reactants and products are each at their lowest found, and apart, from runs that aren't among those timed here. For a metal complex that any cycle doses, a whole silane, H2, O2, O3 and N2O, that is only among the forms in which it lands from the gas. Free molecules and solids were relaxed in rev-vdW-DF2 too, in cells and meshes of their own, and each method has one cutoff for them and the slab. Atoms count as bonded within 1.22 times the sum of their covalent radii plus 0.1 Å, and hollows of different stacking aren't told apart.", "search": "The learned potential PET-MAD began 18 scans and 40 guesses with the bonds half made, and refined the lowest, which it also tried at 24 other places. Another learned potential climbed from 32 copies of the lowest tops. DFT tried 4 of the lowest paths, and a lower one may exist. Moves between sites and conformers are taken to be faster than the step. One calculator jumped between all these structures, which is the likely cause of any warning on its trajectory's energy.", "known_errors": ["Against 15 barriers of small molecules on Ru, Rh, Ir and NiAl, derived from measurements (three are those of functionals that match molecular beams, one of them RPBE), the mean absolute error was 0.41 eV (46% of the mean size) in rev-vdW-DF2, 0.50 (55%) in r²SCAN+rVV10, 0.35 (39%) in optB88-vdW and 0.16 (18%) in RPBE. On average rev-vdW-DF2 put the 7 from the gas 0.56 eV (77%) too low, the 5 splittings on the surface 0.29 eV (31%) too low and the 3 recombinations 0.28 eV (22%) too high. In rev-vdW-DF2, 29 differences between them of over 0.2 eV (0.87 on average) were 58% off, and 86% had the right sign. So rev-vdW-DF2 missed our pass mark (0.2 eV and 25%, with differences under 50% off and 85% right in sign). RPBE met it. Trends between faces are barely tested. No measured case had a halogen, a precursor or a large ligand, or was on Mo or a silicide.", "A random 162 steps were searched again on PET-MAD alone, about three times as hard and from another seed. In rev-vdW-DF2 its top was over 0.1 eV lower (about 14% of a typical barrier) in 24, and that much higher in 11. Only 10 of the lower ones were converged saddles that lead to the products, and those were at most 0.5 eV lower.", "As a test of the program alone, VASP made r²SCAN+rVV10 single points on the same structures for 1099 steps of smaller fragments without spin. Its barriers differed from our DFT code's by a mean 0.004 eV (0.6% of their mean size), and by at most 0.03."], "outcome": "The top is a saddle that was converged on DFT's forces, with a negative curvature along its mode. DFT relaxations from its two sides gave the structures before and after it. Those could stop at 0.05 eV/Å, so either may be a shelf and no true minimum.", "top_above_the_reactants_eV": {"rev-vdW-DF2": 0.18, "r²SCAN+rVV10": 0.19, "optB88-vdW": 0.16, "RPBE": 0.21, "range": "0.05 eV, 27% of their mean size (0.03 eV without RPBE)"}, "top_above_the_free_molecule_eV": {"rev-vdW-DF2": -2.31, "r²SCAN+rVV10": -2.2, "optB88-vdW": -2.33, "RPBE": -0.67, "range": "1.66 eV, 88% of their mean size (0.13 eV without RPBE)", "signs": "agree"}, "reaction_energy_eV": {"rev-vdW-DF2": -0.56, "r²SCAN+rVV10": -0.56, "optB88-vdW": -0.56, "RPBE": -0.65, "range": "0.09 eV, 15% of their mean size (0.00 eV without RPBE)", "signs": "agree"}, "rates": {"about": "By transition-state theory, at kT/h over the highest in free energy of the top and the two sides, with no tunnelling, diffusion or count of equivalent paths. Where two fragments meet, a constant is per site, and is to be multiplied by both coverages. The adsorbate's atoms vibrate harmonically on a rigid slab, with imaginary modes and those under 50 cm⁻¹ raised to that, which understates the entropy of what is loosely bound.", "°C": [200, 300, 400], "forward": {"rev-vdW-DF2_zero_point_change_to_the_top_eV": -0.01, "rev-vdW-DF2_prefactor_over_the_top_at_300_°C_per_s": "3.7e+12", "log10_rate_constant_per_s": {"rev-vdW-DF2": [10.7, 11.0, 11.2], "r²SCAN+rVV10": [10.6, 10.9, 11.2], "optB88-vdW": [10.9, 11.2, 11.4], "RPBE": [10.4, 10.8, 11.1], "range": [0.5, 0.4, 0.3], "range_without_RPBE": [0.3, 0.3, 0.2]}}, "backward": {"rev-vdW-DF2_zero_point_change_to_the_top_eV": 0.0, "rev-vdW-DF2_prefactor_over_the_top_at_300_°C_per_s": "1.5e+12", "log10_rate_constant_per_s": {"rev-vdW-DF2": [4.3, 5.7, 6.7], "r²SCAN+rVV10": [4.2, 5.6, 6.6], "optB88-vdW": [4.6, 5.9, 6.8], "RPBE": [3.1, 4.7, 5.8], "range": [1.5, 1.2, 1.0], "range_without_RPBE": [0.4, 0.3, 0.2]}}, "from_the_gas": {"about": "Of an ideal gas that is trapped at every collision, and then either leaves or takes this step, on 15 sites a nm².", "collisions_per_site_and_s_at_10_Pa": [3700.0, 3300.0, 3100.0], "log10_chance_per_collision": {"rev-vdW-DF2": [0.0, 0.0, 0.0], "r²SCAN+rVV10": [0.0, 0.0, 0.0], "optB88-vdW": [0.0, 0.0, 0.0], "RPBE": [0.0, -0.2, -0.5], "range": [0.0, 0.2, 0.5], "range_without_RPBE": [0.0, 0.0, 0.0]}}}, "in_rev-vdW-DF2": {"apart": {"SiBrI3*": "Si to 1 Si; I to 1 Mo (×3)", "SiBrI2*": "Si to 1 Mo; I to 1 Mo (×2)", "I*": "I to 1 Mo and 1 Si"}, "along_the_path": {"before": {"eV_against_the_top_on_the_structures_mesh": -0.06, "parting_Si2–I5_Å": 2.81, "bonded": "Si to 1 Si; I to 1 Mo (×3)"}, "top": {"eV_against_the_top_on_the_structures_mesh": 0.0, "parting_Si2–I5_Å": 3.37, "bonded": "Si to 1 Si; I to 1 Mo (×2); I to 1 Mo and 1 Si"}, "after": {"eV_against_the_top_on_the_structures_mesh": -0.01, "parting_Si2–I5_Å": 3.65, "bonded": "Si to 1 Si; I to 1 Mo (×2); I to 1 Mo and 1 Si"}}, "at_the_top": {"bonds_to_the_slab_Å": {"Si2–Si(s)": [2.46], "I3–Mo(s)": [3.03], "I4–Mo(s)": [2.93], "I5–Si(s)": [2.82], "I5–Mo(s)": [2.91]}, "own_bonds_Å": {"Br1–Si2": 2.28, "Si2–I3": 2.63, "Si2–I4": 2.63}, "bader_charge_e": -0.62, "bader_charges_e": {"Br1": -0.6, "Si2": 0.99, "I3": -0.33, "I4": -0.33, "I5": -0.35}, "work_function_eV": {"clean": 4.7, "with_it": 4.87}, "d_band_centre_of_the_bonded_atoms_when_clean_eV": -0.28, "largest_move_of_a_slab_atom_Å": 0.13, "wavenumbers_cm-1": "30i 32 33 40 42 57 71 75 84 94 107 112 230 276 394", "structure_Å": "Br1 0.00 0.00 4.58; Si2 0.64 0.15 2.40; I3 2.07 2.36 2.44; I4 2.24 -1.93 2.33; I5 -2.47 1.45 2.17; Si(s) -0.03 -0.39 0.09; Mo(s) 2.45 3.00 -0.49; Mo(s) 1.64 -2.37 -0.50; Mo(s) -2.38 0.45 -0.57; Si(s) -4.01 2.40 0.01"}}, "doubts": ["Some of these results are doubtful; see the notes after them."], "notes_on_the_results": {"doubts": ["On PET-MAD the molecule broke as it landed in 23 of 112 tries, so it probably also has a faster way to split than this one."]}, "run_times": ["a search for a fragment's poses with the learned potential PET-MAD (77 atoms): 789 s on 16 vCPUs (AMD EPYC).", "a search for a step's saddles with the learned potential PET-MAD (77 atoms): 551 s on 16 vCPUs (Intel Xeon).", "rev-vdW-DF2 search for a saddle and its ends in our DFT code, with the learned potential PET-MAD choosing the steps, 2 runs (77 atoms): 271 to 2,708 s each on 16 vCPUs (Intel Xeon).", "rev-vdW-DF2 relaxation of a slab in our DFT code (72 atoms): 31 s on 16 vCPUs (AMD EPYC).", "rev-vdW-DF2 single point on a slab in our DFT code, with a search for lower electronic states, 3 runs (72 to 77 atoms): 15 to 252 s each on 16 vCPUs (AMD EPYC).", "r²SCAN+rVV10 single point on a slab in our DFT code, with a search for lower electronic states, 2 runs (72 to 77 atoms): 108 to 171 s each on 16 vCPUs (AMD EPYC).", "optB88-vdW single point on a slab in our DFT code, with a search for lower electronic states, 2 runs (72 to 77 atoms): 43 to 57 s each on 16 vCPUs (AMD EPYC).", "RPBE single point on a slab in our DFT code, with a search for lower electronic states, 2 runs (72 to 77 atoms): 35 to 150 s each on 16 vCPUs (AMD EPYC, Intel Xeon).", "searches for saddles and their ends with a learned potential, and not DFT (77 atoms): 11 s on one shared H100.", "rev-vdW-DF2 force constants of an adsorbate by finite differences in our DFT code (77 atoms): 860 s on 16 vCPUs (Intel Xeon)."]}